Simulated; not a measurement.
{"series": "Capture at the (+1/0) level of Sb on an anion's site, in several hosts", "what_changes": "the host", "about": "These values are gathered from the members' own records, and the series may have further members that aren't given here. A pair of members is compared in the methods that have both. The methods disagree on it if two put it in opposite orders, each by more than any stated margin, and it's otherwise too close to tell if one is within that margin. Signs are counted likewise. A percentage is null where the mean size is within the margin. Agreement between methods doesn't show that they're right.", "quantities": [{"quantity": "the level above the valence band, in eV", "methods_and_checks": ["DFT, in supercells of 120 to 224 sites, with the screened hybrid HSE06, r²SCAN with 1/ε∞ of exact exchange (DD-r²SCAN), the middle-range hybrid HISS and plain r²SCAN. Each has its own band edges and its own curves, along the line between the two charges' minima. A small v is a vacancy. HSE06's levels passed their lab check, missing 55 measured ones, mostly in Si, Ge and GaN, by 0.13 eV on average (10% of the gap), while HISS's and r²SCAN's failed it. HSE06's differences within a host missed by 0.14 eV, nearly their own mean size, its only three in oxides were about 0.4 eV too shallow, and no gate oxide or silicon nitride was checked."], "members": [{"member": "Sb_N in wurtzite GaN", "HSE06": 0.96, "DD-r²SCAN": 1.18, "HISS": 1.22, "r²SCAN": 0.56}, {"member": "Sb_N in wurtzite AlN", "note": "Its own record has further notes.", "HSE06": 1.97, "DD-r²SCAN": 2.47, "HISS": 2.37, "r²SCAN": 1.51}, {"member": "Sb_N in β-Si₃N₄", "note": "It lies on site 2 of N's 2 kinds (3 Si at a mean 1.74 Å in the crystal). +1 is never the stable charge. Its own record has further notes. In Sb_N(+1), Sb has left its site. In Sb_N(0), Sb has left its site.", "HSE06": 1.8, "DD-r²SCAN": 2.33, "HISS": 2.2, "r²SCAN": 1.27}], "agreement": {"margin": 0.03, "all methods": {"on_each_member's_sign": {"agree": 3, "disagree": 0}, "on_each_pair's_order": {"agree": 3, "disagree": 0}}, "DD-r²SCAN against HSE06": {"on_each_member's_sign": {"agree": 3, "disagree": 0}, "on_each_pair's_order": {"agree": 3, "disagree": 0}, "mean_difference": 0.417, "mean_absolute_difference_as_percent_of_the_mean_size": 26.4, "mean_absolute_difference_in_changes_between_members_as_percent_of_their_mean_size": 30.7}, "HISS against HSE06": {"on_each_member's_sign": {"agree": 3, "disagree": 0}, "on_each_pair's_order": {"agree": 3, "disagree": 0}, "mean_difference": 0.353, "mean_absolute_difference_as_percent_of_the_mean_size": 22.4, "mean_absolute_difference_in_changes_between_members_as_percent_of_their_mean_size": 13.9}, "r²SCAN against HSE06": {"on_each_member's_sign": {"agree": 3, "disagree": 0}, "on_each_pair's_order": {"agree": 3, "disagree": 0}, "mean_difference": -0.463, "mean_absolute_difference_as_percent_of_the_mean_size": 29.4, "mean_absolute_difference_in_changes_between_members_as_percent_of_their_mean_size": 12.9}}}, {"quantity": "the mean of the two charges' relaxation energies, in eV", "methods_and_checks": ["DFT, in supercells of 120 to 224 sites, with the screened hybrid HSE06, r²SCAN with 1/ε∞ of exact exchange (DD-r²SCAN), the middle-range hybrid HISS and plain r²SCAN. Each has its own band edges and its own curves, along the line between the two charges' minima. A small v is a vacancy. These missed their lab check: 20 in HSE06, mostly in GaN, were too large by 0.17 eV on average (53% of their mean), as an offset and not a factor, though changes within a host were good to 28%."], "members": [{"member": "Sb_N in wurtzite GaN", "HSE06": 0.5, "DD-r²SCAN": 0.51, "HISS": 0.56, "r²SCAN": 0.42}, {"member": "Sb_N in wurtzite AlN", "note": "Its own record has further notes.", "HSE06": 0.74, "DD-r²SCAN": 0.79, "HISS": 0.82, "r²SCAN": 0.7}, {"member": "Sb_N in β-Si₃N₄", "note": "It lies on site 2 of N's 2 kinds (3 Si at a mean 1.74 Å in the crystal). +1 is never the stable charge. Its own record has further notes. In Sb_N(+1), Sb has left its site. In Sb_N(0), Sb has left its site.", "HSE06": 1.2, "DD-r²SCAN": 1.27, "HISS": 1.32, "r²SCAN": 1.13}], "agreement": {"margin": 0.03, "all methods": {"on_each_member's_sign": {"agree": 3, "disagree": 0}, "on_each_pair's_order": {"agree": 3, "disagree": 0}}, "DD-r²SCAN against HSE06": {"on_each_member's_sign": {"agree": 3, "disagree": 0}, "on_each_pair's_order": {"agree": 3, "disagree": 0}, "mean_difference": 0.0433, "mean_absolute_difference_as_percent_of_the_mean_size": 5.3, "mean_absolute_difference_in_changes_between_members_as_percent_of_their_mean_size": 8.6}, "HISS against HSE06": {"on_each_member's_sign": {"agree": 3, "disagree": 0}, "on_each_pair's_order": {"agree": 3, "disagree": 0}, "mean_difference": 0.0867, "mean_absolute_difference_as_percent_of_the_mean_size": 10.7, "mean_absolute_difference_in_changes_between_members_as_percent_of_their_mean_size": 8.6}, "r²SCAN against HSE06": {"on_each_member's_sign": {"agree": 3, "disagree": 0}, "on_each_pair's_order": {"agree": 3, "disagree": 0}, "mean_difference": -0.0633, "mean_absolute_difference_as_percent_of_the_mean_size": 7.8, "mean_absolute_difference_in_changes_between_members_as_percent_of_their_mean_size": 5.7}}}, {"quantity": "the classical barrier to capturing a hole, in eV, where the level is in the gap and the curves give one under 2.5", "methods_and_checks": ["DFT, in supercells of 120 to 224 sites, with the screened hybrid HSE06, r²SCAN with 1/ε∞ of exact exchange (DD-r²SCAN), the middle-range hybrid HISS and plain r²SCAN. Each has its own band edges and its own curves, along the line between the two charges' minima. A small v is a vacancy. These missed their lab check: half of 16 in HSE06 were 0.12 to 2.3 eV where the measured activation energy is under 0.09, so a high one doesn't show that the real capture is slow."], "members": [{"member": "Sb_N in wurtzite GaN", "note": "HSE06's, DD-r²SCAN's, HISS's and r²SCAN's rest on an extended curve.", "r²SCAN": 0.02}, {"member": "Sb_N in wurtzite AlN", "note": "Its own record has further notes. HSE06's, DD-r²SCAN's, HISS's and r²SCAN's rest on an extended curve."}, {"member": "Sb_N in β-Si₃N₄", "note": "It lies on site 2 of N's 2 kinds (3 Si at a mean 1.74 Å in the crystal). +1 is never the stable charge. Its own record has further notes. In Sb_N(+1), Sb has left its site. In Sb_N(0), Sb has left its site. DD-r²SCAN's, HISS's and r²SCAN's rest on an extended curve.", "r²SCAN": 0.02}]}]}